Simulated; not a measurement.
{"formula": "VW2Si6", "space_group": "C222", "property": "orbital make-up of the electronic states", "method": {"name": "r²SCAN, with Löwdin's projections of the states", "program": "our DFT code", "known_error": "In our tests on 61 crystals, our DFT code and VASP agreed within 0.05 eV on a centre and 1 point on a share nine times in ten, but another choice of orbitals often changes a share by 10 to 60% of itself, and typically moves a centre by 0.1 eV, or by 0.3 for an early metal's d and 0.7 for a metal's p."}, "notes": ["Our DFT code projects the states on free atoms' orbitals, made orthogonal by Löwdin's method, and our own script averages over energy, so counts and shares are approximate.", "A shell's centre is the mean energy of the middle 80% of its filled states, over all its element's atoms, and its marks are the means around their 10% and 90% points. Its count includes its share of the bonds, so a formally empty shell has one too.", "Energies are from the Fermi level, and states are counted down to −17 eV. A shell may have gaps between its marks, so its centre is a mean and needn't be a level. Weight in a distant band can pull a mark far out, and the centre too.", "Densities of states are of both spins, and are converged to about 5%, except beside narrow peaks and in dips. Those at the Fermi level are averaged over about 0.1 eV, so beside a steep edge they take in its tail.", "The rest of the states lies in shells that aren't named, such as most elements' outer s, or in no orbital, as between the atoms. Most metals' empty p shells aren't projected on, so their neighbours' counts and shares take in part of that weight.", "These states are calculated without spin–orbit coupling, which would split W 5d."], "values": {"filled_shells": {"V 3d": {"electrons_per_atom": 4.3, "centre_eV": -2.17, "lower_mark_eV": -5.9, "upper_mark_eV": -0.4}, "W 5d": {"electrons_per_atom": 5.5, "centre_eV": -3.56, "lower_mark_eV": -7.9, "upper_mark_eV": -0.9}, "Si 3p": {"electrons_per_atom": 2.7, "centre_eV": -5.3, "lower_mark_eV": -10.7, "upper_mark_eV": -2.1}}, "states_at_the_fermi_level_per_eV_per_atom": 0.24, "mean_states_per_eV_per_atom_in_ranges_from_the_fermi_level": {"−1.5 to 0 eV": 0.31, "−0.3 to 0 eV": 0.27, "0 to 0.3 eV": 0.27, "0 to 1.5 eV": 0.27}, "shares_at_the_fermi_level_percent": {"W 5d": 42, "V 3d": 38, "Si 3p": 11, "the rest": 9}, "states_at_the_fermi_level_per_eV_per_atom_of_its_element": {"V 3d": 0.82, "W 5d": 0.46, "Si 3p": 0.039}}, "structure": {"cell": {"a": 4.58, "b": 7.963, "c": 6.454}, "sites": [["V", "2a", 0, 0, 0], ["W", "4k", 0.25, 0.25, 0.6659], ["Si", "4g", 0, 0.3397, 0], ["Si", "8l", 0.2475, 0.4199, 0.328]], "relaxed_in": "r²SCAN", "starting_structure": "a calculated one from the Alexandria database"}, "ground_state": {"method": "r²SCAN", "program": "our DFT code", "energy_above_hull_meV_per_atom": 32, "magnetic_order": "none"}, "notes_on_the_results": {"notes": ["Within 1.5 eV of the Fermi level the density of states, per eV and atom and averaged over about 0.1 eV, is highest (0.79) at +1.45 eV. Within 1.5 eV of the Fermi level it is lowest (0.004) at +0.70 eV."]}, "run_times": {"this_property": ["Our DFT code, r²SCAN single point with density of states (9 atoms, 486 k-points, 2,890-point k-mesh for the density of states): 26 s on 16 vCPUs (AMD EPYC)."]}}